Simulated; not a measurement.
{"formula": "InGaO3", "space_group": "P6_3/mmc", "property": "point defect", "of": {"defect": "F on O's site", "site": ["O", "4f", "1/3", "2/3", 0.0875]}, "method": {"name": "HSE06 supercell at one k-point, with the atoms relaxed from where r²SCAN left them after a search in PBEsol, and corrected for its size, with r²SCAN's changes of energy in a larger supercell of 190 atoms", "program": "VASP 6.6.1, with our DFT code for the band gap and the permittivities, and pydefect 0.10.1 for the correction", "known_error": "Twenty donors' levels were 0.13 eV from measured ones on average, but the eight deeper than 0.1 eV were 0.3 off and the worst 1.2; those tests had no larger supercell and no relaxation in the hybrid."}, "notes": ["Only the nearest neighbours are listed, so longer bonds may be left out. An element's sites are numbered in the order in which the structure lists them.", "The remaining notes are on the crystal's structure and ground state.", "The gap of an oxide of Zn, Cd, In or tetravalent Sn in r²SCAN is often half the real one."], "caution": "Some of these results are doubtful; see the notes after them.", "values": {"host_band_gap_eV": 3.28, "stable_charges": [1, 0], "transition_levels": [{"charges": "+1/0", "above_valence_band_eV": 3.25, "below_conduction_band_eV": 0.02, "kind": "shallow donor"}]}, "structure": {"cell": {"a": 3.321, "c": 12.045}, "sites": [["In", "2a", 0, 0, 0], ["Ga", "2c", "1/3", "2/3", 0.25], ["O", "2b", 0, 0, 0.25], ["O", "4f", "1/3", "2/3", 0.0875]], "relaxed_in": "r²SCAN", "starting_structure": "a measured one from the Crystallography Open Database"}, "ground_state": {"method": "r²SCAN", "program": "our DFT code", "energy_above_hull_meV_per_atom": 0, "magnetic_order": "none"}, "notes_on_the_results": {"notes": ["Charges from +1 to −1 were calculated, in a supercell of 90 atoms whose images lie 10.0 Å apart. There, at one mean-value k-point, away from Γ, VASP relaxed 20 defect structures with PBEsol, and then, with r²SCAN, the best at each charge that the defect held. A relaxation stops, often at its first step in the second functional, once it is predicted to gain under 4 meV more in the first or 8 meV in the second, and that gain is counted. One that runs out of steps may have up to 50 meV left. The size correction (after Kumagai and Oba) uses a static permittivity of 9.6 to 16.1 by axis. Each of two sites of O had its own search through the charges. The numbers here are for the site O2, on which the defect costs least in r²SCAN, to within 0.05 eV, at a charge of +1.", "VASP then relaxed the perfect cell and two of the defect's structures in HSE06, on the same lattice. The perfect cell's atoms hardly moved. The valence-band top is the perfect cell's highest level, moved by r²SCAN's step from its k-point to the true top, and the gap of 3.3 eV is HSE06's by our DFT code.", "With r²SCAN, VASP also relaxed the states that are stable or nearly so in a larger supercell, of 190 atoms whose images lie 13.8 Å apart, and corrected them likewise. That changed their energies by −0.03 eV at +1. HSE06 wasn't run in that cell, and its energies at those charges are given the same changes.", "As the Fermi level rises through the gap, the defect's charge goes from +1 to 0. (+1/0) is shallow: no deeper state of its electron was found, and a hydrogen-like model with a calculated band mass of 0.23 free-electron masses binds it by roughly 0.024 eV. No negative state was found to be stable in the gap.", "Counting from the valence-band top, the study from r²SCAN's energies, in the same gap, has (+1/0) shallow, about 0.024 eV from the conduction-band bottom by a hydrogen-like model.", "At a charge of +1, it has 1 Ga at 2.16 Å and 3 In at 2.30 Å, where O had 1 Ga at 1.96 Å and 3 In at 2.19 Å.", "In HSE06 some of the charge is in a band at a charge of 0, so that state is left out.", "The defect's own relaxation in HSE06 gained 0.01 eV at +1.", "At a charge of −1 the extra electrons spread widely from each of the search's usual starting structures that settled in PBEsol, whose conduction band lies too low. So four distorted starting structures were relaxed again at a k-point where that band lies 1.38 eV higher. None gave a settled structure with those electrons localised in the gap. A DX centre isn't ruled out.", "The levels on the other site are only for information, and are from r²SCAN's energies in the first supercell, counted from HSE06's valence-band top. On O1 it costs 0.48 eV more in mid-gap, and has (+1/0) shallow, about 0.024 eV from the conduction-band bottom by a hydrogen-like model.", "These further numbers aren't settled. A state at a charge of 0 isn't counted, since some of the charge is in a band. If it is counted, then by HSE06's own states, at +1 and 0, (+1/0) lies 0.54 eV inside the conduction band. The energy of so spread an electron depends on the cell. At its one k-point, the perfect crystal's lowest empty level lies 0.85 eV above the conduction-band bottom, and the electron gains up to 0.13 eV by exchange with itself.", "A shallow level's depth isn't the hybrid's own, since the model takes its mass and permittivity from the study in r²SCAN. HSE06 often makes so wide a gap too narrow, by a few tenths of an eV or, in the widest, by over 2 eV, so levels may lie further from one edge or both than is given, and one just inside the true gap may be missed."]}, "run_times": {"this_property": ["Our DFT code, r²SCAN single point (10 atoms, 98 k-points): 6 s on 4 vCPUs (Intel Xeon Platinum 8259CL).", "Our DFT code, HSE06 single point with band energies (10 atoms, 98 k-points, bands at 5 k-points): 22 s on 16 vCPUs (AMD EPYC).", "Our DFT code, r²SCAN single point with band energies (10 atoms, 243 k-points, bands at 4 k-points): 4 s on 4 vCPUs (AMD EPYC 9R05).", "Our DFT code, r²SCAN DFPT Γ-point phonons, permittivity and Born charges with their ground state (10 atoms, 192 k-points, further k-points of its own for the field's response): 4 s on one H100 GPU.", "pydefect, finite-size charge corrections, 21 runs: 2 to 3 s each on 4 vCPUs (AMD EPYC), summing to 49 s.", "Its runs, timed or not, include those on the perfect crystal, and the semilocal search for the defect's structures."]}}